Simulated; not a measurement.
{"formula": "PbCdInBr5", "space_group": "C2/c", "property": "electric field gradients and quadrupole couplings", "method": {"name": "r²SCAN+rVV10", "program": "dft", "known_error": "In our tests on 74 crystals, 83 quadrupole couplings of various elements lay typically 10% from the measured ones, and within 25% four times in five, though small ones can be far off."}, "notes": ["The gradients are for atoms at rest. Vzz is the tensor's principal value of largest size. A coupling is the size of eQVzz/h, for the isotope's tabulated quadrupole moment Q (Stone, IAEA, INDC(NDS)-0833, 2021). A site's number counts its element's sites in the structure's order.", "Spin–orbit coupling is left out, which can move the gradients at and beside Pb and In. In our tests it moved some heavy elements' by next to nothing, and Bi's in Bi₂Se₃ by over half.", "We haven't compared a gradient at Pb with measurement, so the known error doesn't cover it.", "The remaining notes are on the crystal's structure and ground state.", "Without spin–orbit coupling, the gap in r²SCAN+rVV10 of a halide of Tl or Pb is typically about 10% too narrow.", "With spin–orbit coupling a gap in r²SCAN+rVV10 is usually too narrow, so it needn't be nearer the real one than the gap without."], "values": {"sites": {"Pb": {"Vzz_1e21_V_per_m2": -13.4, "asymmetry": 0.07}, "Cd": {"Vzz_1e21_V_per_m2": -4.07, "asymmetry": 0.16}, "In": {"Vzz_1e21_V_per_m2": 6.72, "asymmetry": 0.31, "isotope": "115In", "quadrupole_coupling_size_MHz": 126, "highest_NQR_line_MHz": 20.8}, "Br1": {"Vzz_1e21_V_per_m2": -16.5, "asymmetry": 0.24, "Vzz_axis": "at 85° to its shortest bond (to Pb)", "isotope": "79Br", "quadrupole_coupling_size_MHz": 123, "highest_NQR_line_MHz": 62.2}, "Br2": {"Vzz_1e21_V_per_m2": 19.3, "asymmetry": 0.58, "Vzz_axis": "towards a neighbouring Cd", "isotope": "79Br", "quadrupole_coupling_size_MHz": 144, "highest_NQR_line_MHz": 75.8}, "Br3": {"Vzz_1e21_V_per_m2": 20.2, "asymmetry": 0.51, "Vzz_axis": "towards a neighbouring Cd", "isotope": "79Br", "quadrupole_coupling_size_MHz": 151, "highest_NQR_line_MHz": 78.5}}}, "structure": {"cell": {"a": 9.439, "b": 12.743, "c": 10.305, "beta": 112.45}, "sites": [["Pb", "4a", 0, 0, 0], ["Cd", "4e", 0, 0.3234, 0.25], ["In", "4e", 0, 0.6487, 0.25], ["Br", "4e", 0, 0.8896, 0.25], ["Br", "8f", 0.141, 0.2096, 0.1261], ["Br", "8f", 0.1781, 0.4312, 0.4674]], "relaxed_in": "r²SCAN+rVV10", "starting_structure": "a calculated one from the Alexandria database"}, "ground_state": {"method": "r²SCAN+rVV10", "program": "dft", "energy_above_hull_meV_per_atom": 86, "magnetic_order": "none"}, "notes_on_the_results": {"notes": ["By Löwdin's projections, Br1's p orbital along the axis of Vzz holds 1.93 electrons, and the two across it 1.73 each on average; Br2's p orbital along the axis of Vzz holds 1.76 electrons, and the two across it 1.87 each on average; Br3's p orbital along the axis of Vzz holds 1.76 electrons, and the two across it 1.88 each on average. These counts move charge from anions to cations, so they compare only between sites with like neighbours, and to about 0.03 electron. In our tests such counts followed large changes of a gradient, but not always those of about 10%."]}, "run_times": {"this_property": ["r²SCAN+rVV10 single point with electric field gradients (16 atoms, 84 k-points): 16 s on 16 vCPUs (Intel Xeon).", "r²SCAN+rVV10 single point (16 atoms, 84 k-points): 17 s on 16 vCPUs (Intel Xeon).", "Together these used 8.8 vCPU-minutes."]}}